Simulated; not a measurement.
{"formula": "ScMn2Ga4", "space_group": "I4/mmm", "property": "magnetic ground state among collinear orders", "method": {"name": "r²SCAN", "program": "dft", "known_error": "On metals of V to Ni other than oxides and halides in our tests, it told rightly whether a magnet has a net moment or is an antiferromagnet in 82 of 96, made strong magnets' net moments 14% too large on average, and gave moments to 13 of 22 that have no magnetic order. Its competing phases and elements may have used any of our builds. Put on one zero, their energies agreed within 0.13 meV per atom in nine of ten, but about one magnetic run in fifty ended in another state."}, "notes": ["The moments are spins alone, and a site's is that within a sphere whose radius is about 0.4 of its atom's shortest bond.", "Plain r²SCAN's moments in the antiferromagnetic metals that we tested were about right where the measured ones are large, but 1 to 2 μB too high where those are about 2 μB or less. Plain r²SCAN also gives moments, small or large, to many metals that have no magnetic order."], "caution": "Some of these results are doubtful; see the notes after them.", "structure": {"cell": {"a": 6.474, "c": 5.206}, "sites": [["Sc", "2a", 0, 0, 0], ["Mn", "4d", 0, 0.5, 0.25], ["Ga", "8h", 0.3014, 0.3014, 0]], "relaxed_in": "r²SCAN", "starting_structure": "a calculated one from the Alexandria database"}, "values": {"magnetic_order": "antiferromagnetic", "kind_of_order_is_decided_in_this_method": true, "net_moment_μB_per_formula_unit": 0.0, "site_moments_μB": {"Mn": [3.3, -3.3]}, "list_of_orders": [{"order": "the ground state's order (spins opposed in none of the Mn–Mn pairs at 2.61 Å and all at 4.57 Å)", "energy_meV_per_magnetic_atom": -61}, {"order": "spins opposed in none of the Mn–Mn pairs at 2.61 Å and half at 4.57 Å", "energy_meV_per_magnetic_atom": -12.8}, {"order": "spins opposed in half of the Mn–Mn pairs at 2.61 Å and all at 4.57 Å", "energy_meV_per_magnetic_atom": -12.3}, {"order": "spins opposed in half of the Mn–Mn pairs at 2.61 Å and half at 4.57 Å", "energy_meV_per_magnetic_atom": -7.7}, {"order": "parallel spins", "energy_meV_per_magnetic_atom": 0}, {"order": "spins opposed in all of the Mn–Mn pairs at 2.61 Å and all at 4.57 Å", "energy_meV_per_magnetic_atom": 49}]}, "ground_state": {"method": "r²SCAN", "program": "dft", "energy_above_hull_meV_per_atom": 21}, "notes_on_the_results": {"notes": ["By their coarse meshes of k-points, the list's energies can be several meV off.", "Spins are parallel out to 2.60 Å, and opposed in all of the Mn–Mn pairs at 4.58 Å and in none at 5.21 Å. The spins form alternating (100) layers, 3.2 Å apart.", "This is the lowest state found from ten collinear starts. The list's distances and energies, per Mn, are from rougher runs with fewer k-points, on the structure relaxed from parallel spins. With the two compared states relaxed and with the full k-points, this state lies 62 meV per Mn below parallel spins. The list leaves out further states, from +15.8 up."]}}